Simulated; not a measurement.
{"formula": "Sc4AlC2Sb", "space_group": "P-6m2", "property": "Bader charges", "method": {"name": "r²SCAN, with Bader's analysis of the density", "program": "our DFT code", "known_error": "In our tests on over 100 crystals, our DFT code's and VASP's mean charges of an element differed by 0.01 e in the median, and by about 0.3 e at most, in perchlorates, where our DFT code's match a calculation with all the electrons."}, "notes": ["A Bader charge is not an oxidation state: in a salt it's usually smaller, and in an alloy it also counts how the atoms share the space.", "Our own script averages the atoms' charges, and gives any maximum of the density on a bond between two like atoms of a non-metal or metalloid to those atoms.", "Electrons between the atoms, as in an electride, count as an atom's unless the density has a maximum there.", "The values leave out spin–orbit coupling."], "values": {"mean_charges_e": {"Sc": 1.64, "Al": -1.14, "C": -2.22, "Sb": -0.98}, "mean_basin_volumes_Å3": {"Sc": 10.9, "Al": 31.7, "C": 17.9, "Sb": 31.5}}, "structure": {"cell": {"a": 3.358, "c": 14.606}, "sites": [["Sc", "2g", 0, 0, 0.3339], ["Sc", "2h", "1/3", "2/3", 0.167], ["Al", "1a", 0, 0, 0], ["C", "2i", "2/3", "1/3", 0.2544], ["Sb", "1d", "1/3", "2/3", 0.5]], "relaxed_in": "r²SCAN", "starting_structure": "a calculated one from the Open Quantum Materials Database"}, "ground_state": {"method": "r²SCAN", "program": "our DFT code", "energy_above_hull_meV_per_atom": 104, "magnetic_order": "none"}, "run_times": {"this_property": ["Our DFT code, r²SCAN single point with Bader charges (8 atoms, 900 k-points): 24 s on 4 vCPUs (AMD EPYC)."]}}